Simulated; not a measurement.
{"formula": "CaNiF5", "space_group": "C2/c", "property": "relaxed structure and formation energy", "method": {"name": "r²SCAN+U (U = 2.4 eV on Ni)", "program": "dft", "known_error": "On oxides and halides with a U in our tests, it missed measured formation enthalpies by 0.03 eV per atom and volumes by 1% on average. Its competing phases and elements may have used any of our builds. Put on one zero, their energies agreed within 0.13 meV per atom in nine of ten, but about one magnetic run in fifty ended in another state."}, "notes": ["The hull is built from a list of measured and predicted phases of these elements, in the same method. Most of those were relaxed by a learned potential and then loosely by DFT, which in a few left the potential's cell as it was.", "The energies of the metals with a U, and of O₂, F₂ and Cl₂, each have a shift that is fitted to measured formation enthalpies.", "In our tests on fluorides of Cr and Co, the method favoured the metal's higher valence by about 0.2 eV per metal atom, which bears on the energy above the hull.", "A label such as F1 counts that element's sites, in the structure's order.", "The formation energy is relative to fcc Ca, Ni's fitted energy and F₂'s fitted energy.", "The relaxed crystal is itself among the listed phases, one from the Materials Project.", "In our tests on five chlorides and bromides, the gap in r²SCAN with a U was up to 1.5 eV too narrow. We have tested no fluoride, whose gap may be several eV too narrow.", "r²SCAN+U can choose the wrong magnetic order, or give one to a crystal that really has none."], "caution": "Some of these results are doubtful; see the notes after them.", "values": {"formation_energy_eV_per_atom": -2.893, "energy_above_hull_meV_per_atom": 0, "band_gap_eV": 1.64, "gap_is_direct": false, "least_direct_gap_eV": 1.82, "density_g_per_cm3": 3.37, "volume_Å3_per_atom": 13.64, "magnetic_order": "antiferromagnetic", "kind_of_order_is_decided_in_this_method": true, "net_moment_μB_per_formula_unit": 0.0, "dimensions_of_bonding": 3, "is_polar": false, "nearest_neighbours_Å": {"Ni–F": 1.78, "Ca–F": 2.22}, "neighbours": {"Ca": "7 F at 2.22 to 2.39 Å [distorted CaF₇ pentagonal bipyramid]", "Ni": "6 F (2 at 1.78, 2 at 1.84 and 2 at 1.99 Å) [NiF₆ octahedron, uneven bonds, angles 84 to 96°]", "F1": "2 Ni at 1.99 Å (152° apart) and 1 Ca at 2.32 Å", "F2": "1 Ni at 1.84 Å and 2 Ca at 2.31 and 2.39 Å", "F3": "1 Ni at 1.78 Å and 1 Ca at 2.22 Å"}, "shortest_distances_of_other_pairs_Å": {"Ca–Ni": 3.4, "Ni–Ni": 3.85, "Ca–Ca": 3.9}, "lowest_mixture_of_other_formulas": [{"formula": "CaNiF6", "space_group": "R-3", "share_of_atoms": 0.571, "formation_energy_eV_per_atom": -2.594, "structure_is_from": "the Materials Project"}, {"formula": "CaF2", "space_group": "Fm-3m", "share_of_atoms": 0.214, "formation_energy_eV_per_atom": -4.259, "structure_is_from": "the Materials Project"}, {"formula": "NiF2", "space_group": "P4_2/mnm", "share_of_atoms": 0.214, "formation_energy_eV_per_atom": -2.309, "structure_is_from": "the Materials Project"}], "energy_above_that_mixture_meV_per_atom": -3}, "structure": {"cell": {"a": 8.871, "b": 6.215, "c": 7.71, "beta": 115.99}, "sites": [["Ca", "4e", 0, 0.4503, 0.25], ["Ni", "4a", 0, 0, 0], ["F", "4e", 0, 0.077, 0.25], ["F", "8f", 0.0107, 0.2934, 0.9721], ["F", "8f", 0.2226, 0.0163, 0.6146]], "relaxed_in": "r²SCAN+U (U = 2.4 eV on Ni)", "before_relaxation": {"source": "a calculated one from the Materials Project", "space_group": "C2/c", "cell": {"a": 8.917, "b": 6.379, "c": 7.588, "beta": 114.74}, "sites": [["Ca", "4e", 0, 0.4501, 0.25], ["Ni", "4a", 0, 0, 0], ["F", "4e", 0, 0.0825, 0.25], ["F", "8f", 0.0091, 0.2943, 0.9685], ["F", "8f", 0.2264, 0.0146, 0.6137]]}}, "notes_on_the_results": {"notes": ["A learned potential took the relaxation's first steps, and DFT finished it. Its relaxation looked for no distortion of lower symmetry, except any that an order of spins or orbitals brings. A separate calculation of its harmonic phonons, in the same method, gave an imaginary mode. That may mean that the crystal would distort at 0 K, but in a metal or a magnet it can also be only an error of that calculation. These values are for the structure as given.", "Through its 7 F, Ca shares edges with 2 Ca and 2 Ni, and corners with 4 Ni. Through its 6 F, Ni shares edges with 2 Ca, and corners with 4 Ca and 2 Ni (Ni–F–Ni 152°).", "Another structure of this formula, one from the Materials Project in space group P2_1/c, lies 2 meV per atom above the crystal, which counts as a tie, and its volume is about 2% smaller.", "Occupations of the d shells' natural orbitals, out of 1 for each spin, with U = 2.4 eV on Ni: Ni, majority 1.00 × 3, 0.99, 0.45 and minority 1.00 × 3, 0.31, 0.19.", "The electrons with a U may settle in several states, and this is the lowest that a search found in this cell.", "The band gap is indirect, from the zone-boundary point k = (0.5, 0.5, −0.5) to the zone-boundary point k = (1, 0, 0). The least direct gap lies at the zone-boundary point k = (1, 0, −0.5). Here k is in the reciprocal axes of the conventional cell."]}, "run_times": {"relaxation_and_ground_state": ["r²SCAN+U single point, 10 runs (14 atoms): from 8 s (75 k-points, light settings) to 24 s (60 k-points, spin-polarised) on 4 vCPUs (AMD EPYC), summing to 2.9 min.", "r²SCAN+U single point, 10 runs (spin-polarised): from 11 s (14 atoms, 75 k-points, light settings) to 35 s (14 atoms, 245 k-points) on 16 vCPUs (AMD EPYC), summing to 3.2 min.", "r²SCAN+U search for the lowest filling of the orbitals, 3 runs (14 atoms, spin-polarised, light settings): from 18 s to 6.6 min (both of those: 15 k-points) on 4 vCPUs (AMD EPYC), summing to 9.2 min.", "r²SCAN+U relaxation, 2 runs (14 atoms, spin-polarised, 6 steps): 16 s (100 k-points) and 27 s (60 k-points) on 16 vCPUs (AMD EPYC).", "r²SCAN+U single point with band energies, 3 runs (14 atoms, 245 k-points, spin-polarised): from 28 s (bands at 17 k-points) to 53 s (bands at 190 k-points) on 16 vCPUs (AMD EPYC), summing to 1.9 min.", "Together these used 2.4 vCPU-hours."]}}